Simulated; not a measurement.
{"material": "amorphous SiO₂/largely crystalline HfO₂ with an oxide layer of 75% P and 25% Nd", "family": "dipole layers between amorphous silica and largely crystalline hafnia", "design": {"dopant": "P", "codopant": "Nd", "share": 25}, "added_cations_1e14_per_cm2": {"Nd": 1.81, "P": 5.44}, "method": "Learned potentials made this structure. NEP89 quenched the two films, and PET-MAD relaxed them, and then, with every mass set to 25 u, melted the middle of the stack at 5000 K, held it at 3200 K for 4.5 ps, cooled it to 1400 K in 9 ps and then to 100 K, and relaxed it. r²SCAN in our DFT code at 500 eV (PAW, Γ point, dipole correction) then relaxed it for up to 12 steps, towards 0.12 eV/Å. Atoms tagged 0 stayed where the potentials put them, and those tagged 2 moved as one body. The undoped stacks' and crystalline oxides' values were calculated beforehand in our DFT code, with the same PAW files. A threshold shift is the vacuum step of a blank, which is the same stack with a layer of HfO₂, less this stack's. The learned potential is poor for open 4f shells, so it melted La in place of Nd, and only the DFT relaxation tells the two apart. There Nd is trivalent, with its 4f electrons held in the core, so their levels are left out of the gap. In trials with P alone, no chain of bonds joined the silica to the hafnia in 3 of 16 cells. The shift of such a cell is that of two separate faces with the oxide between them, and not of a bonded gate stack.", "check_against_measurements": "This method missed its check: for six elements, differences between mean shifts were 0.32 V off, where 0.25 was allowed and predicting no change gives 0.44. That supports a large change's direction, and not its size. The other quantities are unchecked. No measured shift was compared for Nd. No measured shift was compared for P.", "limits": "There is no silicon channel, gate metal or fixed charge, and the layer was put at the interface by hand. The potentials have no explicit long-range electrostatics. PET-MAD's energies favour large dipoles more than r²SCAN's do, so it probably exaggerates differences between layers. The slab's free faces can set its gap. The melt's height is fixed by an assumed volume for each oxide, which the added thickness mostly repeats.", "note": "This is one small glass. Its step scatters from glass to glass by 0.6 to 1.2 V, depending on the layer, so only the mean of many is a prediction. A state's shares are as our DFT code divides it among the atoms, and another division would give other shares.", "caution": "Some of these results are doubtful; see the notes after them.", "zero_of_the_shifts": "The blank only adds HfO₂ to HfO₂, which should shift nothing, yet its vacuum step lies 0.26 ± 0.05 V from that of the stack with no layer, for an unknown cause. So the zero of these shifts is unsure by about that much, and those from the blank were mostly more negative than the measured ones.", "threshold_shift_of_all_cells_V": {"mean": -0.706, "standard_error": 0.099, "cells": 126, "mean_from_the_stack_with_no_layer": -0.432}, "r2SCAN": {"vacuum_step_hafnia_less_silica_eV": -0.831, "slab_gap_eV": 4.36, "highest_filled_state_shares": {"O": 0.96, "Si": 0.0, "Hf": 0.04, "P": 0.0, "Nd": 0.0}, "lowest_empty_state_shares": {"O": 0.38, "Si": 0.0, "Hf": 0.61, "P": 0.0, "Nd": 0.0}, "threshold_shift_V": -0.74, "largest_force_left_eV_per_angstrom": 1.514, "dopants": {"Nd": {"effective_coordination_number": 5.15, "oxygen_bond_angstrom": 2.345, "share_of_its_oxygens_on_Si": 0.36, "share_of_its_oxygens_on_Hf": 0.55}, "P": {"effective_coordination_number": 3.97, "oxygen_bond_angstrom": 1.537, "share_of_its_oxygens_on_Si": 0.08, "share_of_its_oxygens_on_Hf": 0.83}}, "Si_O_Si_bridges": 44, "oxygens_on_one_Si": 8, "O_O_bonds": 0}, "structure_from_the_learned_potentials": {"cell_angstrom": [10.5, 10.5, 30.0], "elements": "O Si Si O O Si Si O O Si O O O O O O Si Si O O O O O Si O O O O O Si O O Si Si Si O O O O O Si O Si O O Si O Si O O O O O O Si Si Si O Si O Si O O O O O Si Si Si O O O O O O O Hf O O Hf Hf O Hf O Hf O O Hf O O O Hf O O Hf O Hf O O Hf O O O O Hf O O O Hf Hf O O O Hf O Hf O Hf O O O Hf O Hf O Hf O O O Hf O O Hf O O Hf O Hf O O O Hf O O P Nd P O O O O P O O P O O O O P O O O O P O O O Nd O", "tags": "01110110100100100000110011110000010110001101001101000110001101001101100012212112121121211212222111121122221221122221211121122112121112212211212211111111111111111111111111", "positions_angstrom": [[3.617, 1.126, 7.335], [1.415, 1.593, 10.734], [9.001, 3.329, 12.85], [7.974, 1.063, 10.216], [2.63, 7.328, 5.508], [6.128, 7.086, 12.626], [0.535, 4.46, 11.4], [6.095, 4.151, 5.745], [7.686, 7.424, 12.585], [1.507, 3.139, 6.131], [9.418, 0.23, 5.962], [1.347, 7.998, 9.646], [2.141, 4.634, 5.892], [0.182, 6.115, 5.954], [6.209, 2.993, 10.114], [10.441, 2.784, 5.799], [6.279, 2.517, 5.935], [1.749, 6.162, 6.284], [7.219, 9.412, 6.814], [8.988, 1.961, 7.885], [5.304, 8.449, 12.925], [10.131, 2.334, 13.433], [2.459, 2.173, 5.234], [8.832, 9.543, 6.915], [5.858, 6.072, 13.819], [4.139, 8.786, 10.628], [9.496, 3.976, 11.411], [2.571, 8.222, 12.723], [9.32, 8.074, 6.518], [2.61, 7.685, 8.604], [4.846, 8.746, 6.275], [6.202, 2.205, 7.534], [6.778, 5.261, 6.736], [9.17, 7.911, 12.308], [9.443, 6.507, 6.89], [0.077, 1.242, 9.91], [7.606, 2.622, 12.434], [1.699, 2.822, 7.726], [9.465, 6.393, 8.522], [7.808, 2.2, 5.484], [10.305, 5.568, 14.024], [5.699, 6.699, 11.055], [3.26, 8.761, 6.051], [0.776, 5.6, 10.341], [5.09, 1.649, 5.219], [9.194, 1.832, 6.26], [2.718, 1.51, 9.76], [3.919, 8.897, 12.251], [9.324, 9.931, 8.413], [9.544, 7.546, 10.784], [3.969, 6.852, 8.917], [2.619, 8.9, 7.529], [6.53, 4.688, 8.235], [1.463, 0.874, 12.164], [6.947, 1.962, 11.1], [3.077, 2.262, 8.362], [6.088, 8.315, 7.181], [6.265, 6.781, 6.691], [0.059, 6.93, 9.703], [1.492, 3.177, 11.226], [3.602, 1.123, 5.704], [5.378, 1.176, 14.218], [8.343, 5.433, 6.391], [1.749, 6.509, 7.892], [8.955, 4.629, 13.854], [9.515, 9.41, 12.684], [5.746, 3.326, 8.612], [9.204, 0.915, 9.129], [5.036, 7.625, 9.905], [5.972, 8.356, 8.814], [3.092, 10.142, 5.201], [4.138, 3.494, 8.462], [3.919, 10.247, 16.404], [0.215, 7.882, 22.775], [0.264, 9.634, 24.73], [6.603, 2.937, 21.004], [1.63, 9.632, 23.255], [2.25, 1.193, 17.521], [0.283, 5.696, 15.517], [6.878, 2.625, 23.274], [9.104, 7.917, 20.909], [5.467, 0.88, 22.785], [7.973, 4.311, 20.618], [6.009, 4.024, 15.497], [9.47, 4.376, 24.366], [4.719, 0.126, 20.121], [8.322, 9.63, 24.795], [2.378, 4.07, 20.295], [5.345, 6.618, 18.081], [7.99, 4.375, 22.987], [7.994, 6.194, 21.259], [6.878, 6.126, 23.273], [3.065, 9.63, 24.79], [8.324, 6.129, 24.795], [1.629, 2.631, 23.252], [2.027, 9.725, 21.158], [2.392, 7.867, 20.376], [1.449, 2.333, 21.061], [10.148, 7.03, 13.335], [6.882, 9.627, 23.269], [7.603, 5.064, 18.788], [5.164, 2.193, 17.75], [5.508, 2.625, 24.746], [5.463, 4.375, 22.787], [1.628, 6.132, 23.255], [2.744, 7.882, 22.971], [0.368, 7.792, 19.962], [7.993, 7.877, 22.982], [9.468, 7.878, 24.365], [4.201, 8.464, 17.504], [9.396, 3.047, 20.606], [5.464, 7.871, 22.787], [8.323, 2.625, 24.799], [9.471, 0.879, 24.364], [5.509, 6.124, 24.746], [10.02, 1.208, 20.867], [0.213, 4.381, 22.774], [0.408, 4.195, 16.947], [2.957, 6.833, 18.385], [7.583, 6.451, 16.684], [0.266, 2.631, 24.731], [1.624, 2.588, 13.69], [4.001, 5.015, 16.88], [4.212, 4.379, 24.368], [5.508, 9.628, 24.736], [2.478, 0.676, 19.716], [2.051, 5.974, 21.084], [2.747, 0.88, 22.969], [8.419, 7.536, 18.864], [4.212, 7.878, 24.368], [4.537, 7.606, 15.83], [9.191, 9.858, 20.868], [5.587, 1.913, 19.602], [2.743, 4.384, 22.971], [0.264, 6.129, 24.732], [5.758, 2.23, 15.909], [0.218, 0.885, 22.773], [4.213, 0.878, 24.366], [1.494, 4.16, 18.599], [3.664, 2.392, 19.998], [7.995, 0.878, 22.979], [5.723, 5.972, 15.822], [3.066, 2.631, 24.782], [3.066, 6.132, 24.787], [8.315, 6.217, 18.02], [0.048, 9.094, 18.022], [4.624, 1.252, 12.907], [0.935, 4.779, 13.004], [4.13, 4.86, 19.468], [2.284, 0.99, 14.911], [3.677, 2.441, 12.916], [2.486, 0.311, 16.305], [7.674, 1.682, 18.784], [1.414, 3.357, 15.448], [5.496, 9.235, 20.04], [5.831, 9.188, 18.527], [9.177, 0.244, 17.354], [9.52, 2.773, 17.398], [9.759, 5.761, 17.82], [8.51, 1.6, 17.486], [0.518, 0.589, 19.315], [2.576, 9.271, 18.718], [4.463, 8.147, 20.332], [7.605, 1.713, 16.238], [4.089, 5.727, 18.219], [1.484, 9.611, 16.174], [6.7, 9.285, 20.947], [5.652, 1.153, 11.736], [1.029, 9.536, 13.621], [3.79, 10.472, 12.714]]}, "structure_after_r2SCAN": {"cell_angstrom": [10.5, 10.5, 30.0], "elements": "O Si Si O O Si Si O O Si O O O O O O Si Si O O O O O Si O O O O O Si O O Si Si Si O O O O O Si O Si O O Si O Si O O O O O O Si Si Si O Si O Si O O O O O Si Si Si O O O O O O O Hf O O Hf Hf O Hf O Hf O O Hf O O O Hf O O Hf O Hf O O Hf O O O O Hf O O O Hf Hf O O O Hf O Hf O Hf O O O Hf O Hf O Hf O O O Hf O O Hf O O Hf O Hf O O O Hf O O P Nd P O O O O P O O P O O O O P O O O O P O O O Nd O", "tags": "01110110100100100000110011110000010110001101001101000110001101001101100012212112121121211212222111121122221221122221211121122112121112212211212211111111111111111111111111", "positions_angstrom": [[3.617, 1.126, 7.335], [1.426, 1.572, 10.686], [9.054, 3.34, 12.79], [7.989, 1.056, 10.205], [2.63, 7.328, 5.508], [6.096, 6.93, 12.547], [0.587, 4.46, 11.348], [6.095, 4.151, 5.745], [7.631, 7.366, 12.567], [1.507, 3.139, 6.131], [9.418, 0.23, 5.962], [1.338, 7.966, 9.653], [2.141, 4.634, 5.892], [0.182, 6.115, 5.954], [6.193, 2.96, 10.113], [10.441, 2.784, 5.799], [6.279, 2.517, 5.935], [1.749, 6.162, 6.284], [7.219, 9.412, 6.814], [8.988, 1.961, 7.885], [5.208, 8.231, 12.939], [10.184, 2.342, 13.368], [2.459, 2.173, 5.234], [8.832, 9.543, 6.915], [5.832, 5.766, 13.592], [4.138, 8.725, 10.625], [9.556, 3.957, 11.343], [2.481, 8.152, 12.659], [9.32, 8.074, 6.518], [2.61, 7.685, 8.604], [4.846, 8.746, 6.275], [6.202, 2.205, 7.534], [6.778, 5.261, 6.736], [9.11, 7.85, 12.268], [9.443, 6.507, 6.89], [0.09, 1.276, 9.857], [7.649, 2.642, 12.394], [1.699, 2.822, 7.726], [9.465, 6.393, 8.522], [7.808, 2.2, 5.484], [10.347, 5.617, 13.971], [5.726, 6.62, 10.96], [3.26, 8.761, 6.051], [0.877, 5.471, 10.173], [5.09, 1.649, 5.219], [9.194, 1.832, 6.26], [2.744, 1.498, 9.748], [3.865, 8.771, 12.243], [9.324, 9.931, 8.413], [9.601, 7.257, 10.861], [3.969, 6.852, 8.917], [2.619, 8.9, 7.529], [6.53, 4.688, 8.235], [1.478, 0.787, 12.068], [6.968, 1.949, 11.096], [3.077, 2.262, 8.362], [6.088, 8.315, 7.181], [6.265, 6.781, 6.691], [0.103, 6.836, 9.684], [1.534, 3.136, 11.269], [3.602, 1.123, 5.704], [5.402, 0.881, 14.22], [8.343, 5.433, 6.391], [1.749, 6.509, 7.892], [9.018, 4.646, 13.79], [9.411, 9.384, 12.429], [5.746, 3.326, 8.612], [9.203, 0.915, 9.12], [5.045, 7.599, 9.883], [5.972, 8.356, 8.814], [3.092, 10.142, 5.201], [4.138, 3.494, 8.462], [3.728, 9.871, 16.126], [-0.221, 7.468, 22.314], [-0.173, 9.219, 24.268], [6.461, 2.364, 20.656], [1.193, 9.217, 22.793], [2.103, 0.809, 17.325], [0.362, 5.67, 15.465], [6.442, 2.21, 22.812], [8.85, 7.476, 20.518], [5.031, 0.465, 22.323], [7.696, 3.894, 20.229], [5.939, 3.626, 15.24], [9.034, 3.962, 23.904], [4.072, -0.44, 19.72], [7.886, 9.215, 24.334], [2.17, 3.691, 20.055], [5.109, 6.238, 17.754], [7.553, 3.96, 22.525], [7.74, 5.777, 20.844], [6.442, 5.712, 22.812], [2.629, 9.215, 24.328], [7.888, 5.715, 24.334], [1.193, 2.216, 22.791], [1.655, 9.247, 20.734], [2.06, 7.426, 19.956], [1.118, 1.891, 20.568], [10.077, 7.137, 13.436], [6.445, 9.212, 22.807], [7.247, 4.665, 18.402], [5.281, 1.74, 17.792], [5.072, 2.211, 24.284], [5.026, 3.96, 22.325], [1.192, 5.717, 22.793], [2.308, 7.468, 22.509], [0.079, 7.355, 19.514], [7.557, 7.462, 22.52], [9.032, 7.464, 23.903], [3.863, 7.987, 17.122], [9.21, 2.801, 20.234], [5.028, 7.456, 22.325], [7.887, 2.21, 24.337], [9.034, 0.464, 23.902], [5.073, 5.709, 24.284], [9.448, 0.781, 20.236], [-0.223, 3.966, 22.312], [0.375, 3.945, 16.692], [2.71, 6.307, 17.99], [7.389, 6.055, 16.307], [-0.171, 2.217, 24.269], [1.699, 2.469, 13.574], [3.933, 4.444, 16.678], [3.775, 3.965, 23.906], [5.072, 9.213, 24.275], [2.04, 0.291, 19.435], [1.677, 5.57, 20.69], [2.31, 0.465, 22.507], [8.185, 7.109, 18.45], [3.775, 7.464, 23.906], [4.238, 7.107, 15.48], [8.763, 9.381, 20.592], [5.172, 1.28, 19.618], [2.306, 3.969, 22.51], [-0.172, 5.715, 24.27], [5.768, 1.911, 15.912], [-0.219, 0.47, 22.312], [3.777, 0.464, 23.904], [1.399, 3.834, 18.323], [3.422, 1.978, 19.844], [7.559, 0.463, 22.517], [5.52, 5.553, 15.559], [2.63, 2.216, 24.32], [2.63, 5.718, 24.325], [8.038, 5.772, 17.668], [-0.135, 8.506, 17.516], [4.686, 1.092, 12.902], [0.951, 4.923, 12.894], [3.94, 4.508, 19.265], [2.116, 0.775, 14.744], [3.777, 2.308, 12.949], [2.32, -0.024, 16.071], [8.268, 0.955, 18.585], [1.589, 3.316, 15.269], [5.038, 8.808, 19.63], [5.467, 8.842, 18.155], [9.255, -0.248, 16.588], [9.814, 2.226, 16.974], [9.446, 5.204, 17.536], [8.788, 1.081, 17.131], [0.131, -0.025, 18.914], [2.166, 8.717, 18.268], [4.161, 7.604, 19.896], [7.62, 1.496, 16.196], [3.908, 5.272, 17.949], [1.32, 9.296, 15.832], [6.184, 9.138, 20.548], [5.736, 1.073, 11.753], [0.894, 9.487, 13.411], [3.815, 10.366, 12.626]]}, "notes_on_the_results": {"known_limit": "Where our DFT code holds a lanthanide's 4f shell in the core, it uses pslibrary's PAW files with an added f projector. That projector was set by agreement with VASP, so a repeat in VASP isn't wholly independent. "}, "run_times": ["melt and quench of 2 cells with the learned potential PET-MAD, 64 runs (170 atoms): 2,519 to 5,143 s each on 4 vCPUs (AMD EPYC, Intel Xeon).", "r²SCAN relaxation in our DFT code, 127 runs (170 atoms): 147 to 1,183 s each on 16 vCPUs (AMD EPYC, Intel Xeon).", "HSE06 single point in our DFT code, 4 runs (170 atoms): 701 to 963 s each on 16 vCPUs (Intel Xeon).", "r²SCAN relaxation in our DFT code (170 atoms): 905 s on 16 vCPUs (Intel Xeon)."]}